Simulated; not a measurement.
{"formula": "C6H5N2O6Rb", "space_group": "P2_1/c", "property": "electric field gradients and quadrupole couplings", "method": {"name": "r²SCAN+rVV10", "program": "dft", "known_error": "In our tests on 74 crystals, 83 quadrupole couplings of various elements lay typically 10% from the measured ones, and within 25% four times in five, though small ones can be far off."}, "notes": ["The gradients are for atoms at rest. Vzz is the tensor's principal value of largest size. A coupling is the size of eQVzz/h, for the isotope's tabulated quadrupole moment Q (Stone, IAEA, INDC(NDS)-0833, 2021). A site's number counts its element's sites in the structure's order.", "Our tests had no ²H, and no ¹⁴N in a molecule. Where water or a CH₃, NH₃ or NH₄ group turns, a measured coupling is an average, and can be far smaller.", "The remaining notes are on the crystal's structure and ground state.", "The gap in r²SCAN+rVV10 is typically 20 to 30% too narrow, by our tests."], "caution": "Some of these results are doubtful; see the notes after them.", "values": {"sites": {"Rb": {"Vzz_1e21_V_per_m2": -2.58, "asymmetry": 0.3, "isotope": "87Rb", "quadrupole_coupling_size_MHz": 8.31, "highest_NQR_line_MHz": 4.22}, "C1": {"Vzz_1e21_V_per_m2": 3.48, "asymmetry": 0.41}, "C2": {"Vzz_1e21_V_per_m2": 3.58, "asymmetry": 0.36}, "C3": {"Vzz_1e21_V_per_m2": 2.7, "asymmetry": 0.64}, "C4": {"Vzz_1e21_V_per_m2": 2.18, "asymmetry": 0.4}, "C5": {"Vzz_1e21_V_per_m2": 2.8, "asymmetry": 0.6}, "C6": {"Vzz_1e21_V_per_m2": 3.59, "asymmetry": 0.16}, "O1": {"Vzz_1e21_V_per_m2": -21.3, "asymmetry": 0.82, "isotope": "17O", "quadrupole_coupling_size_MHz": 13.2, "highest_NQR_line_MHz": 3.6}, "O2": {"Vzz_1e21_V_per_m2": -15.3, "asymmetry": 0.41, "isotope": "17O", "quadrupole_coupling_size_MHz": 9.45, "highest_NQR_line_MHz": 2.75}, "O3": {"Vzz_1e21_V_per_m2": -14.5, "asymmetry": 0.79, "isotope": "17O", "quadrupole_coupling_size_MHz": 8.95, "highest_NQR_line_MHz": 2.45}, "O4": {"Vzz_1e21_V_per_m2": -20.4, "asymmetry": 0.96, "isotope": "17O", "quadrupole_coupling_size_MHz": 12.6, "highest_NQR_line_MHz": 3.36}, "O5": {"Vzz_1e21_V_per_m2": -22.5, "asymmetry": 0.66, "isotope": "17O", "quadrupole_coupling_size_MHz": 13.9, "highest_NQR_line_MHz": 3.9}, "O6": {"Vzz_1e21_V_per_m2": -21.0, "asymmetry": 0.84, "isotope": "17O", "quadrupole_coupling_size_MHz": 13.0, "highest_NQR_line_MHz": 3.54}, "N1": {"Vzz_1e21_V_per_m2": -2.26, "asymmetry": 0.66, "Vzz_axis": "at 60° to its shortest bond (to O)", "isotope": "14N", "quadrupole_coupling_size_MHz": 1.12, "highest_NQR_line_MHz": 1.02}, "N2": {"Vzz_1e21_V_per_m2": -2.2, "asymmetry": 0.41, "Vzz_axis": "at 59° to its shortest bond (to O)", "isotope": "14N", "quadrupole_coupling_size_MHz": 1.09, "highest_NQR_line_MHz": 0.926}, "H1": {"Vzz_1e21_V_per_m2": 2.77, "asymmetry": 0.04, "isotope": "2H", "quadrupole_coupling_size_MHz": 0.192, "highest_NQR_line_MHz": 0.146}, "H2": {"Vzz_1e21_V_per_m2": 3.46, "asymmetry": 0.15, "isotope": "2H", "quadrupole_coupling_size_MHz": 0.239, "highest_NQR_line_MHz": 0.189}, "H3": {"Vzz_1e21_V_per_m2": 2.8, "asymmetry": 0.07, "isotope": "2H", "quadrupole_coupling_size_MHz": 0.193, "highest_NQR_line_MHz": 0.148}, "H4": {"Vzz_1e21_V_per_m2": 4.01, "asymmetry": 0.11, "isotope": "2H", "quadrupole_coupling_size_MHz": 0.277, "highest_NQR_line_MHz": 0.216}, "H5": {"Vzz_1e21_V_per_m2": 2.88, "asymmetry": 0.03, "isotope": "2H", "quadrupole_coupling_size_MHz": 0.199, "highest_NQR_line_MHz": 0.15}}}, "structure": {"cell": {"a": 5.656, "b": 20.705, "c": 7.235, "beta": 91.57}, "sites": [["Rb", "4e", 0.186, 0.0081, 0.2339], ["C", "4e", 0.0143, 0.1445, 0.5339], ["C", "4e", 0.1018, 0.2395, 0.0734], ["C", "4e", 0.1169, 0.7238, 0.5133], ["C", "4e", 0.1641, 0.1972, 0.5941], ["C", "4e", 0.2078, 0.6644, 0.0543], ["C", "4e", 0.2686, 0.7284, 0.0793], ["O", "4e", 0.0636, 0.6157, 0.4589], ["O", "4e", 0.0776, 0.0867, 0.5542], ["O", "4e", 0.3297, 0.0389, 0.8554], ["O", "4e", 0.3599, 0.6452, 0.6362], ["O", "4e", 0.3764, 0.5633, 0.0501], ["O", "4e", 0.4794, 0.1334, 0.2562], ["N", "4e", 0.1834, 0.6583, 0.5366], ["N", "4e", 0.377, 0.6174, 0.1196], ["H", "4e", 0.2172, 0.201, 0.1221], ["H", "4e", 0.2669, 0.0571, 0.7391], ["H", "4e", 0.3314, 0.184, 0.6605], ["H", "4e", 0.4259, 0.0738, 0.9052], ["H", "4e", 0.4362, 0.7409, 0.1451]], "relaxed_in": "r²SCAN+rVV10", "starting_structure": "a measured one from the Crystallography Open Database"}, "ground_state": {"method": "r²SCAN+rVV10", "program": "dft", "energy_above_hull_meV_per_atom": 477, "magnetic_order": "none"}, "notes_on_the_results": {"notes": ["By Löwdin's projections, N1's p orbital along the axis of Vzz holds 1.13 electrons, and the two across it 1.07 each on average; N2's p orbital along the axis of Vzz holds 1.13 electrons, and the two across it 1.06 each on average. These counts move charge from anions to cations, so they compare only between sites with like neighbours, and to about 0.03 electron. In our tests an imbalance of under 0.2 electron followed the gradient poorly.", "Where the asymmetry is near 1, Vzz's sign and axis say little.", "The remaining notes are on the crystal's structure and ground state.", "Its volume ends 6% smaller than in the measured structure from which it began."]}, "run_times": {"this_property": ["r²SCAN+rVV10 single point with electric field gradients (80 atoms, 48 k-points): 41 s on 16 vCPUs (AMD EPYC).", "r²SCAN+rVV10 single point (80 atoms, 48 k-points): 68 s on 16 vCPUs (AMD EPYC).", "Together these used 29 vCPU-minutes."]}}